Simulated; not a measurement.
{"formula": "Ga3SiCN3", "space_group": "Pm", "property": "Pockels effect", "method": {"name": "r²SCAN perturbation theory for χ⁽²⁾, the Raman tensors, the Born charges and the vibrations at Γ, in a clamped cell at 0 K and at low optical frequency", "program": "The DFT code, with our own scripts for combining those by Veithen, Gonze and Ghosez's formula", "known_error": "In our tests on ten bulk crystals with gaps over 1.5 eV in r²SCAN, a main entry was typically 16% from the measured one and 0.6 to 1.3 times it, but three or four times off against films of AlN and GaN, and other entries were rougher."}, "notes": ["r is in Voigt's notation, with x, y and z along a, b and c. Symmetry gives the entries that aren't listed, and all change sign in the inverted crystal.", "Each largest value is over all polarisations of the light and directions of the field. The field's sense, which isn't given, is the one that makes r positive, and its parts' signs follow that.", "A field E changes the refractive index n by −n³rE/2.", "The electrons' and the ions' parts are given for the six largest entries only.", "The remaining notes are on the crystal's structure and ground state.", "The gap in r²SCAN is typically 20 to 30% too narrow, by our tests."], "values": {"largest_r_pm_per_V": 0.56, "largest_n3r_pm_per_V": 7.36, "largest_n3r_over_the_permittivity_along_the_field_pm_per_V": 0.75, "of_the_largest_r": {"light_polarised": "at θ = 64° from z and φ = 119° from x", "field": "at θ = 49° from z and φ = 106° from x", "electrons_part_pm_per_V": 0.81, "ions_part_pm_per_V": -0.25, "clamped_permittivity_along_the_field": 9.8, "vibrations_that_give_most": [{"frequency_cm-1": 551, "part_pm_per_V": -0.17, "kinetic_energy": "87% on N"}, {"frequency_cm-1": 748, "part_pm_per_V": -0.05, "kinetic_energy": "48% on N, 35% on Si and 17% on C"}]}, "r_pm_per_V": {"r23": -0.44, "r42": -0.31, "r62": 0.28, "r11": 0.26, "r53": 0.16, "r21": 0.14, "r33": -0.1, "r13": -0.05, "r31": -0.04, "r51": 0.03}, "electrons_parts_pm_per_V": {"r23": -0.39, "r42": -0.39, "r62": 0.56, "r11": -0.58, "r53": 0.45, "r21": 0.58}, "ions_parts_pm_per_V": {"r23": -0.05, "r42": 0.07, "r62": -0.28, "r11": 0.84, "r53": -0.29, "r21": -0.44}, "refractive_indices_for_light_polarised": {"along b": 2.351, "at θ = 1° from z and φ = 0° from x": 2.361, "at θ = 89° from z and φ = 180° from x": 2.397}}, "structure": {"cell": {"a": 5.141, "b": 3.145, "c": 5.457, "beta": 90.33}, "sites": [["Ga", "1a", 0, 0, 0], ["Ga", "1a", 0.4956, 0, 0.6673], ["Ga", "1b", 0.4999, 0.5, 0.1746], ["Si", "1b", 0.9971, 0.5, 0.5007], ["C", "1a", 0.8829, 0, 0.6503], ["N", "1a", 0.3805, 0, 0.0061], ["N", "1b", 0.3446, 0.5, 0.5006], ["N", "1b", 0.8839, 0.5, 0.1908]], "relaxed_in": "r²SCAN", "starting_structure": "a calculated one from the Open Quantum Materials Database"}, "ground_state": {"method": "r²SCAN", "program": "dft", "energy_above_hull_meV_per_atom": 52, "magnetic_order": "none"}, "notes_on_the_results": {"notes": ["The electrons' response keeps r²SCAN's own gap, which is about 3.0 eV on its k-mesh, though a mesh can miss the band edges. The cell is clamped, as above its acoustic resonances, so the part that a piezoelectric strain adds is left out.", "The product n³r is largest for about the same light and field as r.", "The ratio of n³r to the clamped permittivity along the field is largest for about the same light and field as r."]}, "run_times": {"this_property": ["r²SCAN DFPT Raman tensors and χ⁽²⁾ with their ground state (8 atoms, 45 k-points, 462-point k-mesh for the density and further k-points of its own for the field's response): 95 s on 16 vCPUs (AMD EPYC).", "r²SCAN DFPT Γ-point phonons, permittivity and Born charges with their ground state (8 atoms, 90 k-points, further k-points of its own for the field's response): 92 s on 4 vCPUs (Intel Xeon Platinum 8175M).", "Together these used 31 vCPU-minutes."]}}